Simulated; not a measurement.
{"formula": "La2Pd4SbAs3", "space_group": "P-4m2", "property": "optical response and colour of a metal", "method": {"name": "r²SCAN", "program": "dft", "known_error": "In our tests on 21 metals, its reflectance near 633 nm missed the measured one by 4 percentage points in the median, but by 19 to 28 in copper, TiN and AuAl₂, and in an earlier test by 38 in VN."}, "notes": ["The spectrum is that of independent particles, without local fields or spin–orbit coupling. The free electrons' damping isn't calculated, but taken as 0.1 eV. The transitions between bands are smeared by 0.1 eV, and their lifetimes, which would smooth peaks and dips, are left out.", "A reflectance is a flat surface's at normal incidence, and the colour is that of its mirror reflection in daylight. They and ε are means over polarisations. The film is free-standing and has that mean ε, and the sunlight is AM1.5G. The sphere is far smaller than the wavelength, and a value for a range is a mean over photon energy.", "r²SCAN misplaces the f levels of La, so the transitions from or to them are unreliable.", "The lowest plasmon is taken as the first energy at which ε₁ rises through zero with an ε₂ under 2, or under 5 if that zero is sharp. The strongest peak of energy loss can lie far higher. Over 8 eV ε₁ often grazes zero, so the plasmon can be many eV wide, and another zero could have counted. Its energy hasn't been tested against measurement."], "structure": {"cell": {"a": 4.471, "c": 10.28}, "sites": [["La", "2g", 0, 0.5, 0.236], ["Pd", "1a", 0, 0, 0], ["Pd", "1b", 0.5, 0.5, 0], ["Pd", "2g", 0, 0.5, 0.6335], ["Sb", "1c", 0.5, 0.5, 0.5], ["As", "1d", 0, 0, 0.5], ["As", "2g", 0, 0.5, 0.8732]], "relaxed_in": "r²SCAN", "starting_structure": "a calculated one from the Alexandria database"}, "values": {"unscreened_plasma_energy_of_free_electrons_eV": 3.66, "least_unscreened_plasma_energy_over_polarisations_eV": 3.08, "polarisation_of_plasmon_and_onset": "across c", "lowest_plasmon_eV": 13.87, "interband_onset_eV": null, "reflectance_percent": {"450 nm": 45, "550 nm": 46, "633 nm": 44, "650 nm": 44}, "permittivity_at_633_nm": {"ε1": 3.0, "ε2": 13}, "interband_ε2": {"0.5 eV": 72, "0.75 eV": 42, "1 eV": 22, "1.25 eV": 17, "1.5 eV": 14, "2 eV": 13, "3 eV": 10, "5 eV": 8.1}, "colour_CIELAB": {"L*": 73, "a*": -1, "b*": 0, "C*": 1}, "sunlight_absorbed_by_an_opaque_piece_percent": 46, "daylight_through_a_10_nm_film_percent": 31, "width_of_hyperbolic_range_eV": 0.0, "absorption_of_a_small_sphere_in_water_um2_per_um3": {"400 to 700 nm": 18, "700 to 1350 nm": 8.5}, "mean_interband_ε2_from_800_to_2500_nm": 30}, "ground_state": {"method": "r²SCAN", "program": "dft", "energy_above_hull_meV_per_atom": 47, "magnetic_order": "none"}, "notes_on_the_results": {"notes": ["The free electrons' plasma energy is 3.66 eV (3.9 across c and 3.1 along c). The plasmon is given for light polarised across c, where the crystal conducts best. That polarisation's ε₁ first rises through zero at 1.75 eV, but with an ε₂ of 12 that is too damped to count as a plasmon. The lowest zero that is sharp, or has little loss, is the plasmon at 13.87 eV.", "For light polarised across c, the ε₂ of the transitions between bands is already over 1 at 0.3 eV, the lowest energy that is looked at, so no onset is given. A clear window, in which it stays under 1 just above the plasmon, is looked for only where the plasmon lies under 5 eV.", "At 633 nm, depending on the polarisation, it reflects 45% across c and 41% along c, a contrast of 5 points by the unrounded values.", "The absorption of a small sphere of it in water has no strong, clear peak between 0.5 and 5 eV, but rises to 51 μm² per μm³ by 5 eV. The sphere's plasmon needs ε₁ near −3.5 and a small ε₂.", "From 5.22 eV to 5.73 eV, ε₁ is negative for one polarisation and positive for another, and that is the widest of several such stretches. But to count as hyperbolic it has to be larger in size than ε₂ in both, and no such range is 0.05 eV wide. Within that stretch it comes nearest at 5.36 eV, where ε is 0.85 + 7.5i across c and −1.1 + 9.2i along c."]}, "run_times": {"this_property": ["r²SCAN single point with independent-particle optics (10 atoms, 294 k-points, 147-point k-mesh for the optics, 181 bands, k·p interpolation between the k-points): 2.2 min on 4 vCPUs (AMD EPYC)."]}}